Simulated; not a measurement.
{"reaction": "[Fe(H₂O)₆]³⁺ + C₇H₅N₂⁻ ⇌ [Fe(C₇H₆N₂)(OH)(H₂O)₄]²⁺ + H₂O", "what": "Binding of C₇H₅N₂⁻, to give Fe(III) with 1 × benzimidazole, at a net charge of +2", "ligand": {"name": "benzimidazole", "as_a_neutral_molecule": "C₇H₆N₂", "SMILES_without_its_movable_protons,_and_with_its_donors_numbered": "c12ccccc1[n-:1]c[n:2]2"}, "about": "An equilibrium in water at 25 °C and infinite dilution, of the sort that decides what wet etches, cleans and polishes dissolve and keep in solution. A complex here has one central atom, and is given in its lowest form found, with whatever number of bound waters that has. Ions and ligands are crossed to fill series, so many of these species would really precipitate, polymerise or react further, or form too slowly to be seen, and none of that is considered.", "series": ["Binding of C₇H₅N₂⁻, to give M(III) with 1 × benzimidazole, at a net charge of +2", "Binding of L, with a charge of −1, to give Fe(III) with 1 × L, at a net charge of +2", "Binding of C₇H₅N₂⁻, to give Fe(III) with n × benzimidazole, at a net charge of +3 − n"], "method": {"solvent": "There are two models of the water, both inside a continuum. The fuller one gives each solute 12 explicit outer waters, beyond any that are bound to its centre. The other has no outer waters. The continuum has no hydrogen bonds, and hydrates small or highly charged ions too weakly, so without outer waters a reaction that neutralises charge is often too favourable by many powers of ten.", "structures": "The learned potential OrbMol-v2, with a cheap continuum and corrections from DFT, searched the number of bound waters, the donors, the protons' places, the shape and the conformation. The lowest forms were then relaxed in B3LYP-D4 by PySCF, in C-PCM water with SMD's radii, with def2-SVP on H to F, def2-TZVP on heavier atoms (less the main groups' f functions), and diffuse functions on N, chalcogens and halogens. They were ranked by their free energy in ωB97M-V, the main method, less 8 kJ/mol for each bound water, which is our estimate of its gain from outer waters. The lowest was given outer waters, as were any close second and any likely form with one or two more bound waters, which may last only among outer ones. The lowest of those was then taken, by that method and the potential's vibrations, or by DFT's own where those were in doubt. It's used in every method. The model with no outer waters uses the form from which that cluster was begun, which needn't be its own lowest. Except under its clusters, a species is described below as it is with no outer waters.", "outer_waters": "The learned potential searched about 250 arrangements of the outer waters on that form, and B3LYP-D4 relaxed the whole of the likeliest cluster in which the solute keeps its protons and ligands. Its vibrations are from one-sided differences of DFT's forces, less the potential's estimate of their anharmonic error. A solute X has the chemical potential of X(H₂O)₁₂, less that of (H₂O)₁₂ at a twelfth of the liquid's concentration. One minimum so stands for the liquid's many arrangements. Bound waters may come off as it relaxes, which leaves more than 12 outer ones, and those further ones are subtracted at water's own chemical potential. The solute's conformation isn't searched again among the waters, so it may keep an inner hydrogen bond that they would really open. A free ligand, or an ion with only water's ligands, usually has the mean of two or three independent searches. Any CCSD(T) value with outer waters is ωB97M-V's, plus what CCSD(T) changes in the reaction without them, in which each proton is for this counted as H₃O⁺ less H₂O. There is none if a species has another form among the waters.", "free_energies": "All methods share the terms for nuclear motion: a rigid rotor with B3LYP-D4's unscaled harmonic vibrations, from differences of its forces, with Grimme's free-rotor entropy for modes under about 100 cm⁻¹. Small imaginary wavenumbers, which waters' nearly free turns often give, count as real. The terms include the spin's multiplicity and the symmetry number, which for a complex and its clusters is that of its donors on the nearest ideal polyhedron, halved if it's chiral and its ligand isn't. A linear complex has the whole molecule's, if that is larger. Other forms, conformers and orbital degeneracy aren't counted. Solutes are at 1 mol/L, and water is the pure liquid.", "stand_ins": "So it searched again, with a closed-shell element standing in for the centre, for the forms of [Fe(C₇H₆N₂)(OH)(H₂O)₄]²⁺. DFT relaxed both results with the real element, and the second was taken if it was clearly lower or a new form.", "energies": "Final energies are single points by PySCF, in the def2-TZVPD basis with density fitting, in SMD's continuum of water at 25 °C, with SMD18's radii for Br and I and at least 2 Å for each metal. Elements past Kr have def2's scalar-relativistic core potentials, and there is no other relativity, no spin–orbit coupling and no counterpoise correction. The second continuum is C-PCM, with 1.2 times the van der Waals radii (1.32 Å for H, and at least 2.4 Å for metals) and no surface tensions. The values in a vacuum are on the same structures. There most ions with two or more negative charges don't bind their last electrons, which only the basis holds in. Open shells are unrestricted. Several fillings of the centre's open shell were tried where its levels lie close.", "water": "With outer waters, a water molecule's chemical potential is the step from (H₂O)₁₂ to (H₂O)₁₃, by the means of about 16 searches of each. Without them, it's that of one molecule in the continuum, at 55.34 mol/L.", "properties": "Charges, spins and Wiberg's bond orders are of ωB97M-V's orbitals in SMD, in intrinsic atomic orbitals that are built on the free atoms' Hartree–Fock orbitals. The frontier levels are that calculation's too, where the lowest empty one is often a diffuse state, and the dipole is about the centre of mass.", "tests": "Of 464 species that were searched again with twice the starts, 13 came out over 14 kJ/mol lower with outer waters, which is 2.5 powers of ten in a constant, and 13 as much higher. The largest fall was 25 kJ/mol. Of 925 searches of outer waters on ions that had several, 1 ended over 25 kJ/mol above their middle one, or the lower of two. Such a stray is left out, but wouldn't be noticed in a complex with a ligand, which nearly always has only one. In 189 reactions with no outer waters, ωB97M-V/def2-QZVPPD was 2.9 kJ/mol from the main method on average (4.2% of their free energies' mean size). In 189 reactions with no outer waters, ωB97M-V by Psi4 was 0.9 kJ/mol from the main method on average (1.3% of their free energies' mean size).", "runs": "The runs below include those on rival forms, whose warnings needn't apply to the forms that are used."}, "results": [{"model": "with 12 outer waters", "equation": "[Fe(H₂O)₆]³⁺ + C₇H₅N₂⁻ ⇌ [Fe(C₇H₆N₂)(OH)(H₂O)₄]²⁺ + H₂O", "known_error": "Against 553 binding constants that were measured, or follow from measured constants, ωB97M-V's values with 12 outer waters were 2.5 powers of ten off on average (50% of their mean size), with a mean error of +1.8. The other methods' average misses were: PBE0-D3(BJ) 3.3, r²SCAN-D4 2.9, CCSD(T) 2.5 (on 131). Between like-charged cases that differ only in the ion or the ligand, the 2741 changes were off by 67% of their measured mean size, and 92% of the 1754 of a power of ten or more had the right sign. Within one oxidation state, the 2708 changes were off by 67% of their measured mean size, and 92% of the 1736 of a power of ten or more had the right sign. The check of ωB97M-V, whose marks were 2 powers of ten, 50% and 85%, was missed. For the 270 with a ligand that we class, like this one, as binding by one donor, the mean error was +0.3, with a standard deviation of 1.9. For the 51 with this case's charges, the mean error was +0.3, with a standard deviation of 2.1. For the 19 with this ion, the mean error was +2.4, with a standard deviation of 4.2. Too few have this ligand to give an error for those.", "scatter": "Independent searches of one solute's outer waters scatter by about 6 kJ/mol, which here is a standard deviation of about 1.3 in the value.", "log₁₀ K of binding": {"ωB97M-V": 14.2, "PBE0-D3(BJ)": 13.8, "r²SCAN-D4": 13.9}, "agreement": "The 3 methods agree in sign, and span 0.4, or 3% of ωB97M-V's value. They share the structures and the model of the water, whose errors aren't in that spread."}, {"model": "with no outer waters", "equation": "[Fe(H₂O)₆]³⁺ + C₇H₅N₂⁻ ⇌ [Fe(C₇H₆N₂)(OH)(H₂O)₄]²⁺ + H₂O", "known_error": "Against 553 binding constants that were measured, or follow from measured constants, ωB97M-V's values with no outer waters were 9.3 powers of ten off on average (185% of their mean size), with a mean error of +9.3. The other methods' average misses were: PBE0-D3(BJ) 10.0, r²SCAN-D4 10.1, LC-ωPBE-D3(BJ) 10.4, CCSD(T) 9.1 (on 188). Between like-charged cases that differ only in the ion or the ligand, the 2741 changes were off by 121% of their measured mean size, and 93% of the 1754 of a power of ten or more had the right sign. Within one oxidation state, the 2708 changes were off by 120% of their measured mean size, and 93% of the 1736 of a power of ten or more had the right sign. The check of ωB97M-V, whose marks were 2 powers of ten, 50% and 85%, was missed. For the 270 with a ligand that we class, like this one, as binding by one donor, the mean error was +6.9, with a standard deviation of 5.1. For the 51 with this case's charges, the mean error was +10.5, with a standard deviation of 5.4. For the 19 with this ion, the mean error was +18.2, with a standard deviation of 9.7. Too few have this ligand to give an error for those.", "log₁₀ K of binding": {"ωB97M-V": 26.6, "PBE0-D3(BJ)": 27.7, "r²SCAN-D4": 28.0, "LC-ωPBE-D3(BJ)": 29.8}, "agreement": "The 4 methods agree in sign, and span 3.2, or 12% of ωB97M-V's value. They share the structures and the model of the water, whose errors aren't in that spread.", "in_another_continuum": {"ωB97M-V in C-PCM": 35.7}}], "free_energy's_parts_kJ_per_mol": {"ωB97M-V energy in a vacuum": -1496.9, "ωB97M-V SMD solvation": 1327.2, "B3LYP-D4 nuclear motion, with spin and symmetry": 18.0, "total with no outer waters": -151.7, "ωB97M-V change to the model with outer waters": 70.4, "total with 12 outer waters": -81.3}, "species": [{"species": "[Fe(H₂O)₆]³⁺", "spin": "sextet", "spins_tried": ["sextet"], "ωB97M-V_⟨S²⟩": 8.754, "coordination_number": 6, "shape": "octahedral", "bonds_to_the_centre": [{"donor": "H₂O", "B3LYP-D4_lengths_Å": [2.031, 2.032, 2.033, 2.034, 2.035, 2.036], "ωB97M-V_bond_orders": [0.27, 0.26, 0.27, 0.27, 0.27, 0.27]}], "ωB97M-V_charges_e": {"Fe": 2.03, "H₂O, on average": 0.16}, "ωB97M-V_spin_on_the_centre": 4.42, "most_positive_proton": {"on": "O", "ωB97M-V_charge_e": 0.46, "B3LYP-D4_bond_length_Å": 0.974}, "ωB97M-V_levels_eV": {"highest filled": -12.939, "lowest empty": -2.692}, "ωB97M-V_dipole_D": 3.85, "ωB97M-V_SMD_solvation_energy_kJ_per_mol": -1959.8, "B3LYP-D4_zero_point_energy_kJ_per_mol": 389.2, "symmetry_number": 24, "searched": {"relaxations by the learned potential": 264, "constitutions ranked by DFT": 7, "forms that DFT began to relax": 4}, "its_clusters_with_outer_waters": [{"hydrogen_bonds_given_to_the_outer_waters": 12, "hydrogen_bonds_taken_from_them": 2, "ωB97M-V_charge_on_them_e": 1.03, "B3LYP-D4_bonds_to_the_centre_Å": {"H₂O": [2.023, 2.024, 2.038, 2.044, 2.055, 2.057]}, "ωB97M-V_chemical_potential_less_that_with_no_outer_waters_kJ_per_mol": -102.1}, {"hydrogen_bonds_given_to_the_outer_waters": 12, "hydrogen_bonds_taken_from_them": 1, "ωB97M-V_charge_on_them_e": 1.04, "B3LYP-D4_bonds_to_the_centre_Å": {"H₂O": [2.01, 2.022, 2.025, 2.03, 2.066, 2.083]}, "ωB97M-V_chemical_potential_less_that_with_no_outer_waters_kJ_per_mol": -101.3}, {"hydrogen_bonds_given_to_the_outer_waters": 12, "hydrogen_bonds_taken_from_them": 1, "ωB97M-V_charge_on_them_e": 1.06, "B3LYP-D4_bonds_to_the_centre_Å": {"H₂O": [2.021, 2.022, 2.025, 2.046, 2.066, 2.074]}, "ωB97M-V_chemical_potential_less_that_with_no_outer_waters_kJ_per_mol": -102.6}]}, {"species": "C₇H₅N₂⁻", "spin": "singlet", "ωB97M-V_most_negative_donor's_charge_e": -0.59, "ωB97M-V_levels_eV": {"highest filled": -7.773, "lowest empty": 1.339}, "ωB97M-V_dipole_D": 5.14, "ωB97M-V_SMD_solvation_energy_kJ_per_mol": -243.6, "B3LYP-D4_zero_point_energy_kJ_per_mol": 276.9, "symmetry_number": 2, "searched": {"relaxations by the learned potential": 132, "constitutions ranked by DFT": 1, "forms that DFT began to relax": 1}, "its_clusters_with_outer_waters": [{"hydrogen_bonds_given_to_the_outer_waters": 0, "hydrogen_bonds_taken_from_them": 4, "ωB97M-V_charge_on_them_e": -0.35, "ωB97M-V_chemical_potential_less_that_with_no_outer_waters_kJ_per_mol": 1.7}, {"hydrogen_bonds_given_to_the_outer_waters": 0, "hydrogen_bonds_taken_from_them": 4, "ωB97M-V_charge_on_them_e": -0.36, "ωB97M-V_chemical_potential_less_that_with_no_outer_waters_kJ_per_mol": -5.1}, {"hydrogen_bonds_given_to_the_outer_waters": 0, "hydrogen_bonds_taken_from_them": 4, "ωB97M-V_charge_on_them_e": -0.35, "ωB97M-V_chemical_potential_less_that_with_no_outer_waters_kJ_per_mol": -8.3}]}, {"species": "[Fe(C₇H₆N₂)(OH)(H₂O)₄]²⁺", "spin": "sextet", "spins_tried": ["sextet"], "ωB97M-V_⟨S²⟩": 8.757, "coordination_number": 6, "shape": "octahedral", "opposite_each_other": ["H₂O and H₂O", "H₂O and OH", "H₂O and ring N of C₇H₆N₂"], "bonds_to_the_centre": [{"donor": "ring N of C₇H₆N₂", "B3LYP-D4_lengths_Å": [2.07], "ωB97M-V_bond_orders": [0.3]}, {"donor": "OH", "B3LYP-D4_lengths_Å": [1.838], "ωB97M-V_bond_orders": [0.7]}, {"donor": "H₂O", "B3LYP-D4_lengths_Å": [2.115, 2.124, 2.146, 2.154], "ωB97M-V_bond_orders": [0.2, 0.21, 0.18, 0.17]}], "ωB97M-V_charges_e": {"Fe": 1.89, "C₇H₆N₂": 0.2, "H₂O, on average": 0.12, "OH": -0.55}, "ωB97M-V_spin_on_the_centre": 4.3, "the_ligands'_movable_protons_are_on": {"ring N": 1}, "most_positive_proton": {"on": "O", "ωB97M-V_charge_e": 0.444, "B3LYP-D4_bond_length_Å": 0.972}, "ωB97M-V_levels_eV": {"highest filled": -9.155, "lowest empty": -1.479}, "ωB97M-V_dipole_D": 12.65, "ωB97M-V_SMD_solvation_energy_kJ_per_mol": -845.4, "B3LYP-D4_zero_point_energy_kJ_per_mol": 611.0, "symmetry_number": 1, "searched": {"relaxations by the learned potential": 528, "constitutions ranked by DFT": 31, "forms that DFT began to relax": 18}, "other_forms": [{"form": "[Fe(C₇H₆N₂)(OH)(H₂O)₃]²⁺", "spin": "sextet", "shape": "trigonal bipyramidal", "donors": {"ring N of C₇H₆N₂": 1, "H₂O": 3, "OH": 1}, "the_ligands'_movable_protons_are_on": {"ring N": 1}, "free_energy_above_it_with_no_outer_waters_kJ_per_mol": {"ωB97M-V": 21.0, "PBE0-D3(BJ)": 14.3, "r²SCAN-D4": 18.9, "LC-ωPBE-D3(BJ)": 12.0}}], "B3LYP-D4_harmonic_wavenumbers_cm⁻¹": "37 48 63 74 101 110 117 124 135 151 158 172 175 183 192 212 228 232 274 286 293 304 340 351 393 422 429 448 456 498 544 560 589 593 613 614 638 644 648 656 673 775 793 801 895 896 916 986 992 1026 1036 1126 1146 1159 1212 1268 1295 1329 1406 1446 1491 1523 1536 1573 1580 1581 1592 1645 1678 3190 3201 3214 3232 3281 3587 3732 3733 3738 3740 3784 3808 3810 3814 3816", "B3LYP-D4_atoms_Å": "Fe 0.000 0.000 0.000; C -1.100 -1.422 -3.932; C -2.002 -1.953 -4.857; C -3.278 -2.252 -4.383; C -3.633 -2.030 -3.035; C -2.729 -1.500 -2.116; C -1.443 -1.190 -2.581; N -0.321 -0.665 -1.934; C 0.641 -0.592 -2.852; N 0.223 -1.026 -4.050; H -1.715 -2.124 -5.896; H -4.019 -2.670 -5.069; H -4.642 -2.283 -2.703; H -3.011 -1.339 -1.076; H 1.650 -0.227 -2.670; O -1.987 0.815 0.155; O -0.035 0.569 2.069; O 1.798 -0.372 0.067; O 0.354 2.000 -0.621; O -0.699 -1.844 0.763; H 1.278 2.295 -0.555; H -0.593 1.327 2.308; H -1.047 -1.812 1.670; H -2.630 0.250 0.614; H 2.437 0.266 0.425; H 0.795 -1.058 -4.893; H -0.184 2.693 -0.202; H 0.837 0.738 2.463; H -1.331 -2.377 0.250; H -2.415 1.080 -0.677", "its_clusters_with_outer_waters": [{"hydrogen_bonds_given_to_the_outer_waters": 9, "hydrogen_bonds_taken_from_them": 2, "ωB97M-V_charge_on_them_e": 0.55, "B3LYP-D4_bonds_to_the_centre_Å": {"ring N of C₇H₆N₂": [2.111], "OH": [1.883], "H₂O": [2.068, 2.075, 2.103, 2.148]}, "ωB97M-V_chemical_potential_less_that_with_no_outer_waters_kJ_per_mol": -44.6}], "the_first_cluster's_B3LYP-D4_atoms_Å": "Fe 0.000 0.000 0.000; C -1.021 -1.254 -4.050; C -1.913 -1.755 -5.001; C -3.194 -2.068 -4.552; C -3.564 -1.887 -3.200; C -2.671 -1.386 -2.255; C -1.379 -1.064 -2.695; N -0.268 -0.561 -2.018; C 0.703 -0.458 -2.916; N 0.303 -0.855 -4.139; H -1.615 -1.894 -6.042; H -3.927 -2.463 -5.258; H -4.578 -2.148 -2.889; H -2.962 -1.250 -1.216; H 1.709 -0.098 -2.711; O -1.905 0.822 -0.003; O 0.051 0.596 2.063; O 1.766 -0.652 0.064; O 0.724 1.900 -0.539; O -0.913 -1.769 0.561; H 1.663 1.984 -0.240; H -0.419 1.442 2.301; H -1.189 -1.817 1.507; H -2.584 0.482 0.633; H 2.472 0.019 0.142; H 0.885 -0.859 -4.974; H 0.266 2.713 -0.178; H 0.971 0.675 2.437; H -0.457 -2.631 0.327; H -2.182 1.735 -0.270; O 3.249 -1.779 3.424; H 4.185 -1.925 3.628; H 3.089 -2.261 2.575; O 2.649 -2.936 0.989; H 2.350 -2.058 0.596; H 3.455 -3.178 0.508; O -3.792 2.750 2.095; H -3.890 1.774 2.055; H -3.630 3.013 1.165; O 2.553 0.800 3.028; H 2.638 1.276 3.867; H 2.864 -0.130 3.204; O -3.694 -0.033 1.844; H -3.097 -0.556 2.429; H -4.397 -0.638 1.562; O -2.777 3.316 -0.489; H -1.941 3.802 -0.278; H -3.070 3.622 -1.360; O -0.396 4.086 0.469; H -0.585 3.831 1.402; H 0.162 4.900 0.483; O -1.180 2.881 2.782; H -1.048 3.156 3.701; H -2.165 2.852 2.633; O 1.179 6.329 0.372; H 1.982 6.274 0.914; H 0.733 7.134 0.679; O 0.335 -4.036 0.018; H 1.240 -3.782 0.328; H 0.424 -4.189 -0.935; O -1.628 -1.284 3.131; H -0.934 -0.592 3.031; H -1.450 -1.753 3.960; O 3.208 1.736 0.549; H 3.127 1.527 1.511; H 4.077 2.141 0.416"}], "run_times": ["a search by a learned potential (OrbMol-v2, with a cheap continuum), with single points by B3LYP-D4 in C-PCM water in PySCF, 3 runs (3 to 22 atoms): 18 to 140 s each on 8 vCPUs (AMD EPYC, Intel Xeon).", "relaxation of the likeliest forms by B3LYP-D4 in C-PCM water, in PySCF (22 atoms): 554 s on 8 vCPUs (AMD EPYC).", "a search by a learned potential (OrbMol-v2, with a cheap continuum), with single points and forces by B3LYP-D4 in C-PCM water in PySCF, 3 runs (22 to 33 atoms): 166 to 2,199 s each on 8 vCPUs (AMD EPYC).", "relaxation of the likeliest forms by B3LYP-D4 in C-PCM water, in PySCF, 2 runs (3 to 14 atoms): 17 to 66 s each on 4 vCPUs (AMD EPYC).", "vibrations by B3LYP-D4 in C-PCM water, in PySCF, 2 runs (3 to 14 atoms): 5 to 359 s each on 4 vCPUs (AMD EPYC).", "def2-TZVPD single points in PySCF, in four functionals in SMD water, and in ωB97M-V also in C-PCM and a vacuum, 5 runs (3 to 22 atoms): 11 to 854 s each on 4 vCPUs (AMD EPYC).", "vibrations by B3LYP-D4 in C-PCM water, in PySCF, 2 runs (19 to 27 atoms): 302 to 1,226 s each on 16 vCPUs (AMD EPYC).", "a search of outer waters by a learned potential (OrbMol-v2, with a cheap continuum), 7 runs (50 to 66 atoms): 613 to 1,915 s each on 32 vCPUs (AMD EPYC, Intel Xeon).", "relaxation with outer waters by B3LYP-D4 in C-PCM water, in PySCF, 6 runs (50 to 55 atoms): 504 to 1,444 s each on 16 vCPUs (AMD EPYC, Intel Xeon).", "vibrations with outer waters by B3LYP-D4 in C-PCM water, in PySCF, 21 runs (50 to 66 atoms): 991 to 5,546 s each on 32 vCPUs (AMD EPYC, Intel Xeon).", "def2-TZVPD single points in PySCF, in three functionals in SMD water, 6 runs (50 to 55 atoms): 923 to 1,897 s each on 16 vCPUs (AMD EPYC).", "relaxation of the likeliest forms by B3LYP-D4 in C-PCM water, in PySCF, 2 runs (30 atoms): 1,418 to 3,379 s each on 16 vCPUs (Intel Xeon).", "a search by a learned potential (OrbMol-v2, with a cheap continuum and a closed-shell stand-in for the centre), with single points and forces by B3LYP-D4 in C-PCM water in PySCF (30 atoms): 1,228 s on 8 vCPUs (Intel Xeon).", "def2-TZVPD single points in PySCF, in four functionals in SMD water, and in ωB97M-V also in C-PCM and a vacuum, 5 runs (27 to 30 atoms): 1,306 to 2,023 s each on 8 vCPUs (AMD EPYC).", "vibrations by B3LYP-D4 in C-PCM water, in PySCF (30 atoms): 1,058 s on 32 vCPUs (AMD EPYC).", "relaxation with outer waters by B3LYP-D4 in C-PCM water, in PySCF (66 atoms): 2,162 s on 32 vCPUs (AMD EPYC).", "def2-TZVPD single points in PySCF, in three functionals in SMD water (66 atoms): 1,917 s on 32 vCPUs (AMD EPYC)."]}